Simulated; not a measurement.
{"formula": "Cs2PaCl6", "space_group": "Fm-3m", "property": "relaxed structure and formation energy", "method": {"name": "r²SCAN+rVV10", "program": "dft", "known_error": "On compounds of Pa to Cm in our tests, with or without rVV10, it missed over 50 measured formation enthalpies by 0.07 to 0.08 eV per atom and 147 volumes by 2.2% on average. Its competing phases and elements may have used any of our builds. Put on one zero, their energies agreed within 0.13 meV per atom in nine of ten, but about one magnetic run in fifty ended in another state."}, "notes": ["A learned potential took the relaxation's first steps, and DFT finished it. No distortion of lower symmetry was looked for, except any that an order of spins or orbitals brings, so the crystal may be unstable against one.", "The values with spin–orbit coupling rest on a further run, with no atom moved and the spins started along c. All the others leave it out. With Pa to Cm we haven't tested the coupling's effect on the formation energy against measurement, and it can differ much between functionals and between programs.", "The hull is built from a list of measured and predicted phases of these elements, in the same method. Most of those were relaxed by a learned potential and then loosely by DFT, which in a few left the potential's cell as it was.", "In our tests the cohesive energies of Th to Cm missed by up to 1 eV per atom.", "The formation energy is relative to bcc Cs, tetragonal Pa and Cl₂ molecules.", "Few compounds of Pa have been made, so a missing competing phase is likelier than usual.", "A partly filled 5f shell has several states in r²SCAN, and a calculation can end in one that is up to 0.1 eV per atom above the lowest, with another gap and another ranking of the magnetic orders.", "The moments on protactinium are the spins alone, without the orbital moment, which opposes the spin and is usually as large or larger. The real moments on protactinium, and their order, may be quite different, or they may vanish.", "Protactinium has no stable isotope, so this crystal is radioactive.", "With spin–orbit coupling a gap in r²SCAN+rVV10 is usually too narrow, so it needn't be nearer the real one than the gap without.", "r²SCAN+rVV10 can choose the wrong magnetic order, or give one to a crystal that really has none."], "caution": "Some of these results are doubtful; see the notes after them.", "structure": {"cell": {"a": 10.554}, "sites": [["Cs", "8c", 0.25, 0.25, 0.25], ["Pa", "4a", 0, 0, 0], ["Cl", "24e", 0.2502, 0, 0]], "relaxed_in": "r²SCAN+rVV10", "before_relaxation": {"source": "a calculated one from the Alexandria database", "space_group": "Fm-3m", "cell": {"a": 11.031}, "sites": [["Cs", "8c", 0.25, 0.25, 0.25], ["Pa", "4a", 0, 0, 0], ["Cl", "24e", 0.2403, 0, 0]]}}, "values": {"formation_energy_eV_per_atom": -2.424, "energy_above_hull_meV_per_atom": 11, "cohesive_energy_eV_per_atom": 4.23, "band_gap_eV": 1.32, "gap_is_direct": true, "least_direct_gap_eV": 1.32, "density_g_per_cm3": 4.01, "volume_Å3_per_atom": 32.65, "magnetic_order": "ferromagnetic", "kind_of_order_is_decided_in_this_method": false, "net_moment_μB_per_formula_unit": 1.0, "formation_energy_with_spin_orbit_eV_per_atom": -2.422, "band_gap_with_spin_orbit_eV": 1.12, "dimensions_of_bonding": 3, "is_polar": false, "nearest_neighbours_Å": {"Pa–Cl": 2.64, "Cs–Cl": 3.73}, "neighbours": {"Cs": "12 Cl at 3.73 Å [CsCl₁₂ cuboctahedron]", "Pa": "6 Cl at 2.64 Å [PaCl₆ octahedron]", "Cl": "1 Pa at 2.64 Å and 4 Cs at 3.73 Å"}, "lowest_mixture_of_other_formulas": [{"formula": "PaCl4", "space_group": "I4_1/amd", "share_of_atoms": 0.556, "formation_energy_eV_per_atom": -2.295, "structure_is_from": "the Materials Project"}, {"formula": "CsCl", "space_group": "Pm-3m", "share_of_atoms": 0.444, "formation_energy_eV_per_atom": -2.341, "structure_is_from": "the Materials Project"}], "energy_above_that_mixture_meV_per_atom": -108}, "notes_on_the_results": {"notes": ["Another state ties with parallel spins, which are shown by convention.", "The crystal lies 11 meV per atom above another structure of this formula, one built by analogy with a form of Cs₂UCl₆, in space group P-3m1. That structure has a formation energy of −2.435 eV per atom and 32.0 Å³ per atom, and is listed with 9 atoms in its primitive cell. On its own mesh of k-points, that structure's gap is 1.3 eV in r²SCAN+rVV10 (a full calculation may find another magnetic order, and a gap that differs by about 1 eV).", "The magnetic order is undecided, since the lowest states are too close to rank with confidence. The spins lie 7.5 Å or more apart and hardly couple, so they would be paramagnetic at all but the lowest temperatures.", "The gap depends on the order: in r²SCAN+rVV10 and on the same k-points, another state, with opposed spins and no net moment, has a gap that is 0.05 eV wider.", "The band gap is direct, at L. Both edges of the gap belong to the majority spin. The valence bands are as high at W, to within 0.01 eV. r²SCAN puts the filled 5f levels of protactinium too high and the empty ones too low, so the real gap may be much wider than r²SCAN's, as it was by 1.5 to 2 eV in our tests of three dioxides."]}, "run_times": {"relaxation_and_ground_state": ["The learned potential PET-MAD, first guess at the structure, which DFT may not use (9 atoms): 12 s on 4 vCPUs (Intel Xeon).", "r²SCAN+rVV10 single point, 8 runs: from 8 s (9 atoms, 3×3×3 k-mesh, light settings) to 30 s (18 atoms, 16 k-points, spin-polarised, light settings) on 4 vCPUs (Intel Xeon), summing to 2.0 min.", "r²SCAN+rVV10 single point (18 atoms, 64 k-points, spin-polarised): 23 s on 16 vCPUs (Intel Xeon).", "r²SCAN+rVV10 relaxation (9 atoms, 3×3×3 k-mesh, spin-polarised, 5 steps): 19 s on 4 vCPUs (Intel Xeon).", "r²SCAN+rVV10 single point with band energies (9 atoms, 128 k-points, bands at 20 k-points, spin-polarised): 10 s on 16 vCPUs (Intel Xeon).", "r²SCAN+rVV10 single point with band energies, 2 runs (9 atoms, bands at 13 k-points, spin-polarised): 14 s (3×3×3 k-mesh) and 19 s (128 k-points) on 4 vCPUs (Intel Xeon).", "r²SCAN+rVV10+SOC single point with band energies, 2 runs (9 atoms, 3×3×3 k-mesh): 10 s (with a search for the band edges over many further k-points) and 12 s (bands at 13 k-points) on 16 vCPUs.", "Together these used 27 vCPU-minutes."]}}